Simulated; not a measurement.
{"formula": "Cu2PuCl6", "space_group": "P2_1/c", "property": "Bader charges", "method": {"name": "r²SCAN+U+rVV10 (U = 3 eV on Cu), with Bader's analysis of the density", "program": "our DFT code", "known_error": "In our tests on over 100 crystals, our DFT code's and VASP's mean charges of an element differed by 0.01 e in the median, and by about 0.3 e at most, in perchlorates, where our DFT code's match a calculation with all the electrons."}, "notes": ["A Bader charge is not an oxidation state: in a salt it's usually smaller, and in an alloy it also counts how the atoms share the space.", "Our own script averages the atoms' charges, and gives any maximum of the density on a bond between two like atoms of a non-metal or metalloid to those atoms.", "The values leave out spin–orbit coupling.", "The remaining notes are on the crystal's structure and ground state.", "A partly filled 5f shell has several states in r²SCAN, and a calculation can end in one that is up to 0.1 eV per atom above the lowest, with another gap and another ranking of the magnetic orders.", "r²SCAN puts the filled 5f levels of plutonium too high and the empty ones too low, so the real gap may be much wider than r²SCAN's, as it was by 1.5 to 2 eV in our tests of three dioxides.", "r²SCAN+U+rVV10 can choose the wrong magnetic order, or give one to a crystal that really has none."], "caution": "The crystal's structure or ground state is in some doubt; see the notes after the results.", "structure": {"cell": {"a": 6.158, "b": 6.337, "c": 12.41, "beta": 117.08}, "sites": [["Cu", "4e", 0.5585, 0.1621, 0.1573], ["Pu", "2a", 0, 0, 0], ["Cl", "4e", 0.0635, 0.6806, 0.3277], ["Cl", "4e", 0.251, 0.169, 0.5012], ["Cl", "4e", 0.4145, 0.6755, 0.6619]], "relaxed_in": "r²SCAN+U+rVV10 (U = 3 eV on Cu)", "starting_structure": "a calculated one from the Alexandria database"}, "values": {"mean_charges_e": {"Cu": 0.67, "Pu": 2.19, "Cl": -0.59}, "mean_basin_volumes_Å3": {"Cu": 14.4, "Pu": 18.1, "Cl": 28.1}}, "ground_state": {"method": "r²SCAN+U+rVV10", "program": "our DFT code", "energy_above_hull_meV_per_atom": 25, "magnetic_order": "ferromagnetic", "kind_of_order_is_decided_in_this_method": false}, "notes_on_the_results": {"notes": ["The remaining notes are on the crystal's structure and ground state.", "The crystal's relaxation moved far from the starting structure.", "The crystal's strongest bonds, judged by their lengths, formed chains before its relaxation, and now form a three-dimensional network.", "The ground state's moments on plutonium are the spins alone, without the orbital moments that spin–orbit coupling brings. The real moments on plutonium, and their order, may be quite different, or they may vanish.", "The magnetic order is undecided, since the lowest states are too close to rank with confidence.", "The gap depends on the order: in r²SCAN+U+rVV10 and on the same k-points, another state, with opposed spins and no net moment, has a gap that is 0.06 eV wider."]}, "run_times": {"this_property": ["Our DFT code, r²SCAN+U+rVV10 single point with Bader charges (18 atoms, 96 k-points, spin-polarised): 90 s on 16 vCPUs (AMD EPYC)."]}}